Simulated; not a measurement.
{"formula": "TaMoPt2", "space_group": "I4/mmm", "property": "plasma frequency and Fermi velocity", "method": {"name": "r²SCAN", "program": "The DFT code and BoltzTraP2 26.3.1", "known_error": "In our tests on 28 metals, its plasma frequencies missed the measured ones by 13% in the median and were mostly too high, most of all in the magnets Fe and FeSn, at 1.7 and 2.6 times the measured."}, "notes": ["BoltzTraP2 interpolated the bands from 278 irreducible k-points. The sums over the Fermi surface are at 300 K, without spin–orbit coupling. The plasma frequency is Drude's, unscreened. All electrons are taken to have one mean free path λ, which isn't calculated. Correlations that make electrons heavier are left out.", "These are the figures of the magnetic order that is given, and can change much with that order."], "caution": "The crystal's structure or ground state is in some doubt; see the notes after the results.", "values": {"plasma_frequency_eV": 5.04, "rms_fermi_velocity_1e5_m_per_s": 4.65, "resistivity_times_mean_free_path_1e-16_ohm_m2": 10.8, "lowest_plasma_frequency_eV": 5.0, "highest_plasma_frequency_eV": 5.11, "resistivity_times_mean_free_path_along_best_axis_1e-16_ohm_m2": 10.3, "resistivity_times_mean_free_path_along_worst_axis_1e-16_ohm_m2": 11.1, "spin_polarisation_of_current_percent": -14}, "structure": {"cell": {"a": 3.898, "c": 8.228}, "sites": [["Ta", "2a", 0, 0, 0], ["Mo", "2b", 0, 0, 0.5], ["Pt", "4d", 0, 0.5, 0.25]], "relaxed_in": "r²SCAN", "starting_structure": "a calculated one from the Alexandria database"}, "ground_state": {"method": "r²SCAN", "program": "dft", "energy_above_hull_meV_per_atom": 77, "magnetic_order": "ferromagnetic", "kind_of_order_is_decided_in_this_method": false}, "notes_on_the_results": {"notes": ["The plasma frequency is 5.00 eV in the ab plane and 5.11 along c, with a root mean square of 5.04.", "The resistivity times λ is 11.1 × 10⁻¹⁶ Ω m² in the ab plane and 10.3 along c, with a harmonic mean of 10.8.", "The mean plasma frequency is 3.31 eV for the majority spin and 3.80 eV for the minority spin, which add in squares. In these sums the two spins have 0.41 and 0.29 states per eV and atom, with root-mean-square velocities of 4.01 and 5.42 × 10⁵ m/s. With one relaxation time, the current's spin polarisation is 14%, in favour of the minority spin.", "The remaining notes are on the crystal's structure and ground state.", "The magnetic order is undecided, since the lowest states are too close to rank with confidence. DFT often gives a metal weak moments that the real one lacks, so this one's may not be real."]}, "run_times": {"this_property": ["r²SCAN single point with band energies, 3 runs (4 atoms, 3,456 k-points, spin-polarised): from 10 s (bands at 114 k-points) to 16 s (bands at 278 k-points) on 16 vCPUs (Intel Xeon), summing to 38 s.", "BoltzTraP2, band interpolation and Boltzmann transport, 2 runs (4 atoms): 13 s (9 bands, 114 irreducible k-points) and 13 s (10 bands, 278 irreducible k-points) on 4 vCPUs (AMD EPYC).", "Together these used 12 vCPU-minutes."]}}